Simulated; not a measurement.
{"material": "amorphous Si₆₂Al₂₇Ca₁₁ oxynitride with 37% N", "nominal_atomic_percent": {"Al": 10.88, "Ca": 4.43, "N": 22.09, "O": 37.61, "Si": 24.99}, "how_its_cells_were_made": "The learned potential PET-MAD-S 1.6 cooled 6 melts of about 101 atoms (starting temperature 3600 to 4200 K) at 79 to 93 K/ps, with its pressure corrected to DFT's, to 45% of their starting temperature, and then to 300 K in a few ps. VASP, in r²SCAN+rVV10 without spin, then relaxed each glass's atoms and volume at 0 K. Springs kept the hot anions from pairing. So fast a quench leaves more disorder than a real glass has, and the composition may really crystallise or unmix.", "cell": "Number 3 of 6. One cell's values scatter about the glass's.", "atoms_in_the_cell": {"Al": 11, "Ca": 4, "N": 23, "O": 38, "Si": 26}, "structure": {"method": "A learned potential's quench, last relaxed in r²SCAN+rVV10 by our DFT code.", "cubic_cell_side_angstrom": 10.837, "positions_angstrom": {"Al": [[5.52, 5.24, 6.53], [6.81, 10.71, 9.86], [10.58, 6.22, 1.25], [3.16, 9.36, 3.12], [3.63, 4.01, 8.49], [8.84, 0.28, 3.88], [3.02, 4.66, 2.2], [10.63, 0.68, 9.71], [2.24, 8.99, 9.28], [5.03, 0.78, 1.51], [4.48, 1.87, 9.81]], "Ca": [[1.97, 0.82, 1.48], [6.88, 6.82, 9.81], [0.71, 6.2, 8.77], [5.29, 6.52, 2.91]], "N": [[2.12, 3.82, 5.35], [9.89, 1.14, 5.13], [7.75, 8.22, 6.22], [4.88, 7.4, 10.7], [9.18, 6.04, 4.74], [3.9, 0.23, 2.79], [7.21, 10.65, 4.55], [3.78, 5.97, 6.26], [5.63, 9.68, 6.36], [8.8, 3.43, 0.58], [3.32, 8.47, 7.73], [5.23, 3.74, 7.55], [6.81, 5.52, 5.3], [5.76, 6.99, 7.66], [9.55, 9.9, 2.65], [6.04, 1.36, 9.07], [8.23, 0.5, 0.08], [10.23, 3.72, 6.5], [1.39, 10.71, 8.89], [6.25, 2.26, 1.22], [1.17, 1.76, 6.96], [1.84, 1.19, 4.42], [3.28, 9.69, 4.94]], "O": [[8.57, 5.86, 7.39], [0.56, 10.08, 6.28], [4.75, 4.32, 2.07], [8.75, 1.37, 2.31], [8.32, 3.34, 4.53], [2.24, 3.15, 2.56], [10.81, 7.92, 1.26], [3.47, 0.2, 7.23], [6.92, 9.17, 8.89], [9.72, 10.64, 8.45], [3.24, 9.63, 10.63], [1.84, 4.3, 7.96], [3.81, 1.35, 0.42], [2.09, 7.4, 10.07], [0.46, 8.37, 8.35], [6.41, 8.08, 3.8], [2.89, 5.53, 0.73], [0.19, 5.69, 2.85], [4.54, 3.64, 10.24], [0.01, 3.19, 3.89], [5.68, 10.12, 0.51], [8.83, 6.16, 0.68], [6.59, 4.88, 0.32], [3.13, 5.7, 3.64], [4.12, 8.39, 2.07], [1.51, 9.59, 2.55], [1.11, 6.24, 5.37], [9.84, 4.58, 9.04], [10.82, 8.05, 3.98], [6.85, 1.59, 6.56], [0.31, 4.91, 0.21], [3.1, 2.2, 8.76], [4.75, 1.23, 5.13], [7.55, 4.99, 2.67], [3.63, 5.85, 8.92], [10.79, 0.16, 0.56], [0.04, 2.38, 9.96], [7.86, 3.33, 8.03]], "Si": [[9.76, 2.83, 5.05], [6.12, 0.51, 5.66], [10.2, 3.74, 10.43], [3.42, 6.56, 10.48], [5.46, 3.73, 0.76], [8.02, 4.85, 1.11], [0.17, 9.86, 7.86], [2.29, 1.01, 7.98], [6.41, 2.52, 7.84], [8.07, 6.56, 5.96], [4.48, 8.9, 0.53], [1.14, 3.46, 6.76], [6.84, 9.03, 4.94], [3.79, 9.59, 6.53], [7.9, 1.97, 0.96], [0.62, 0.74, 5.64], [9.36, 0.04, 1.31], [3.48, 0.51, 4.39], [9.07, 4.28, 7.64], [4.04, 6.95, 7.62], [0.06, 8.85, 2.57], [10.76, 6.47, 4.24], [7.98, 4.9, 4.24], [6.51, 8.54, 7.43], [1.6, 2.87, 4.01], [2.57, 5.48, 5.17]]}}, "density": {"method": "The volume that VASP's r²SCAN+rVV10 gave after the learned potential's quench.", "known_error": "It was 4% from the measured density (root mean square) in 45 oxide glasses and dense films.", "g_per_cm3": 2.76}, "thermal_conductivity": {"method": "Calculated by the harmonic theory of Allen and Feldman, in r²SCAN+rVV10 without spin, by our plane-wave PAW DFT code. That relaxed the cell's atoms again at its volume, to 0.003 eV/Å, and found its force constants by perturbation theory, at 500 eV and Γ. They were interpolated to 4×4×4 wavevectors, with the long-ranged forces of the Born charges. A mode's diffusivity sums its couplings to the others by the heat flux, and we gave that sum's delta function a Gaussian's standard deviation of 1.5 meV, which is four spacings of the lower half of the modes. The modes have Bose–Einstein statistics, and the structure is frozen at every temperature. Anharmonicity, the long free paths of sound waves, any electrons' heat and a film's interfaces are left out.", "known_error": "It usually reads low, and it failed its check on films. For about 55 bulk oxide glasses at room temperature, it gave a median 0.8 of the measured value, and 0.65 to 1.1 for eight in ten. About a quarter of those were measured as diffusivities, which we multiplied by our own heat capacities. For 19 oxide and nitride films the median was 0.8 too, but that range was 0.5 to 1.6, and it predicted the changes between one laboratory's films no better than assuming none. In–Zn and In–Ga–Zn oxides read 0.45 to 0.75, and no oxide of Hf or Zr could be checked. Other temperatures are nearly unchecked, and the cold values can be much lower still, as Si₃N₄'s was at 100 K.", "at_300_k_w_per_m_k": 1.05, "along_x_y_and_z_at_300_k_w_per_m_k": [0.984, 1.13, 1.05], "by_temperature_w_per_m_k": {"100 K": 0.448, "150 K": 0.675, "200 K": 0.841, "250 K": 0.962, "300 K": 1.05, "400 K": 1.18, "500 K": 1.25, "600 K": 1.3}}, "dielectric_response": {"method": "Perturbation theory in r²SCAN+rVV10 by our DFT code, on a shifted 2×2×2 mesh, with the ions' part from the harmonic modes at Γ. One soft mode can dominate that part in a cell.", "known_error": "These weren't themselves checked against measurements. In 356 oxide cells both constants were a median 2% above those of a method in VASP, whose static constant erred by about 25% against measured oxides. That one was 1.6 to 1.8 times too high for five of nine films with much La or Zr, and only 0.4 to 0.6 of the four highest measured constants, those of Nb₂O₅, SrTa₂O₆, LaLuO₃ and a bismuth borate.", "electronic_dielectric_constant": 2.97, "static_dielectric_constant": 7.53, "mean_born_charges_e": {"Al": 2.74, "Ca": 2.48, "N": -2.16, "O": -1.84, "Si": 3.05}}, "run_times": ["r²SCAN+rVV10 relaxation, perturbation theory with a field and Allen–Feldman sums in our DFT code (102 atoms): 409 s on 16 vCPUs (AMD EPYC)."]}